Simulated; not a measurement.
{"formula": "Y2MgC", "space_group": "P6_3/mmc", "property": "plasma frequency and Fermi velocity", "method": {"name": "r²SCAN", "program": "The DFT code and BoltzTraP2 26.3.1", "known_error": "In our tests on 28 metals, its plasma frequencies missed the measured ones by 13% in the median and were mostly too high, most of all in the magnets Fe and FeSn, at 1.7 and 2.6 times the measured."}, "notes": ["BoltzTraP2 interpolated the bands from 138 irreducible k-points. The sums over the Fermi surface are at 300 K, without spin–orbit coupling. The plasma frequency is Drude's, unscreened. All electrons are taken to have one mean free path λ, which isn't calculated. Correlations that make electrons heavier are left out.", "These are the figures of the magnetic order that is given, and can change much with that order."], "caution": "The crystal's structure or ground state is in some doubt; see the notes after the results.", "values": {"plasma_frequency_eV": 1.77, "rms_fermi_velocity_1e5_m_per_s": 2.6, "resistivity_times_mean_free_path_1e-16_ohm_m2": 44.1, "lowest_plasma_frequency_eV": 1.39, "highest_plasma_frequency_eV": 1.94, "resistivity_times_mean_free_path_along_best_axis_1e-16_ohm_m2": 40.0, "resistivity_times_mean_free_path_along_worst_axis_1e-16_ohm_m2": 55.2}, "structure": {"cell": {"a": 3.585, "c": 17.239}, "sites": [["Y", "4f", "1/3", "2/3", 0.5783], ["Mg", "2c", "1/3", "2/3", 0.25], ["C", "2a", 0, 0, 0]], "relaxed_in": "r²SCAN", "starting_structure": "a calculated one from the Alexandria database"}, "ground_state": {"method": "r²SCAN", "program": "dft", "energy_above_hull_meV_per_atom": 27, "magnetic_order": "antiferromagnetic"}, "notes_on_the_results": {"notes": ["The plasma frequency is 1.94 eV in the ab plane and 1.39 along c, with a root mean square of 1.77. On their own k-mesh, these sums have 0.43 states per eV and atom at the Fermi level.", "The resistivity times λ is 40.0 × 10⁻¹⁶ Ω m² in the ab plane and 55.2 along c, with a harmonic mean of 44.1.", "The remaining notes are on the crystal's structure and ground state.", "Only some starts reach its moments, and DFT often gives such a metal moments that the real one lacks, so this one's may not be real."]}, "run_times": {"this_property": ["r²SCAN single point with band energies, 3 runs (8 atoms, 588 k-points, spin-polarised): from 15 s (bands at 56 k-points) to 21 s (bands at 320 k-points) on 16 vCPUs (AMD EPYC), summing to 53 s.", "BoltzTraP2, band interpolation and Boltzmann transport, 2 runs (8 atoms, 10 bands): 4 s (56 irreducible k-points) and 4 s (138 irreducible k-points) on 4 vCPUs (Intel Xeon).", "Together these used 15 vCPU-minutes."]}}